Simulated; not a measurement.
{"formula": "Mg4Au", "space_group": "I4/m", "property": "relaxed structure and formation energy", "method": {"name": "r²SCAN", "program": "dft", "known_error": "On alloys and other crystals with few anions or none in our tests, it missed measured formation enthalpies by 0.05 eV per atom and volumes by 1.5% on average. Its competing phases and elements may have used any of our builds. Put on one zero, their energies agreed within 0.13 meV per atom in nine of ten, but about one magnetic run in fifty ended in another state."}, "notes": ["A learned potential took the relaxation's first steps, and DFT finished it. No distortion of lower symmetry was looked for, except any that an order of spins or orbitals brings, so the crystal may be unstable against one.", "The values with spin–orbit coupling rest on a further run, with no atom moved. All the others leave it out.", "The hull is built from a list of measured and predicted phases of these elements, in the same method. Most of those were relaxed by a learned potential and then loosely by DFT, which in a few left the potential's cell as it was.", "In our tests the cohesive energies of 22 transition metals missed by 0.4 eV per atom on average, and a compound carries its elements' errors in proportion.", "The states at the Fermi level are averaged over about 0.1 eV.", "The formation energy is relative to hcp Mg and fcc Au.", "Our list of phases has no other structure of this formula, so none was compared."], "caution": "Some of these results are doubtful; see the notes after them.", "values": {"formation_energy_eV_per_atom": -0.26, "energy_above_hull_meV_per_atom": 87, "cohesive_energy_eV_per_atom": 2.31, "band_gap_eV": 0.0, "states_at_fermi_level_per_eV_per_atom": 0.33, "unenhanced_sommerfeld_coefficient_mJ_per_K2_per_mol_of_atoms": 0.77, "density_g_per_cm3": 4.82, "volume_Å3_per_atom": 20.29, "magnetic_order": "none", "formation_energy_with_spin_orbit_eV_per_atom": -0.267, "band_gap_with_spin_orbit_eV": 0.0, "states_at_fermi_level_with_spin_orbit_per_eV_per_atom": 0.33, "dimensions_of_bonding": 3, "is_polar": false, "nearest_neighbours_Å": {"Mg–Au": 2.8}, "neighbours": {"Mg": "2 Au at 2.80 Å (75° apart) and 10 Mg (4 at 3.10, 4 at 3.14 and 2 at 3.42 Å)", "Au": "8 Mg at 2.80 Å [cube]"}, "shortest_distances_of_other_pairs_Å": {"Au–Au": 3.42}, "lowest_mixture_of_other_formulas": [{"formula": "Mg3Au", "space_group": "P6_3cm", "share_of_atoms": 0.8, "formation_energy_eV_per_atom": -0.434, "structure_is_from": "the Materials Project"}, {"formula": "Mg", "share_of_atoms": 0.2}], "energy_above_that_mixture_meV_per_atom": 87}, "structure": {"cell": {"a": 7.7, "c": 3.422}, "sites": [["Mg", "8h", 0.2232, 0.419, 0], ["Au", "2a", 0, 0, 0]], "relaxed_in": "r²SCAN", "before_relaxation": {"source": "a calculated one from the Alexandria database", "space_group": "I4/m", "cell": {"a": 7.603, "c": 3.56}, "sites": [["Mg", "8h", 0.22, 0.4176, 0], ["Au", "2a", 0, 0, 0]]}}, "notes_on_the_results": {"notes": ["In a separate calculation of its elastic constants at 0 K, a strain lowered the structure's energy, so it came out mechanically unstable. These values are for it undistorted.", "No moments survive from a start with parallel spins."]}, "run_times": {"relaxation_and_ground_state": ["The learned potential PET-MAD, first guess at the structure, which DFT may not use (5 atoms): 8 s on 4 vCPUs (AMD EPYC).", "r²SCAN single point, 4 runs (5 atoms): from 9 s (81 k-points, spin-polarised) to 19 s (1,029 k-points) on 4 vCPUs (Intel Xeon), summing to 50 s.", "r²SCAN relaxation (5 atoms, 375 k-points, 8 steps): 24 s on 4 vCPUs (Intel Xeon).", "r²SCAN relaxation (5 atoms, 1,029 k-points, 7 steps): 15 s on 16 vCPUs (Intel Xeon).", "r²SCAN single point with band energies (5 atoms, 648 k-points, bands at 317 k-points): 19 s on 4 vCPUs (Intel Xeon).", "r²SCAN single point with density of states (5 atoms, 192 k-points, 1,536-point k-mesh for the density of states): 15 s on 4 vCPUs (Intel Xeon).", "r²SCAN+SOC single point with density of states (5 atoms, 192 k-points, 1,536-point k-mesh for the density of states): 16 s on 16 vCPUs (Intel Xeon).", "Together these used 16 vCPU-minutes."]}}